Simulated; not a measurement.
{"formula": "Sr4PtCu3", "space_group": "Pmm2", "property": "optical response and colour of a metal", "method": {"name": "r²SCAN", "program": "dft", "known_error": "In our tests on 21 metals, its reflectance near 633 nm missed the measured one by 4 percentage points in the median, but by 19 to 28 in copper, TiN and AuAl₂, and in an earlier test by 38 in VN."}, "notes": ["The spectrum is that of independent particles, without local fields or spin–orbit coupling. The free electrons' damping isn't calculated, but taken as 0.1 eV. The transitions between bands are smeared by 0.1 eV, and their lifetimes, which would smooth peaks and dips, are left out.", "A reflectance is a flat surface's at normal incidence, and the colour is that of its mirror reflection in daylight. They and ε are means over polarisations. The film is free-standing and has that mean ε, and the sunlight is AM1.5G. The sphere is far smaller than the wavelength, and a value for a range is a mean over photon energy. The dip is the lowest clear local minimum from 390 to 750 nm, and its place is only rough.", "r²SCAN puts the filled d bands of Cu too high, so any transitions from them begin too low, in a true metal by some tenths of an eV.", "The lowest plasmon is taken as the first energy at which ε₁ rises through zero with an ε₂ under 2, or under 5 if that zero is sharp. The strongest peak of energy loss can lie far higher."], "structure": {"cell": {"a": 4.402, "b": 4.399, "c": 11.445}, "sites": [["Sr", "1a", 0, 0, 0], ["Sr", "1b", 0, 0.5, 0.2871], ["Sr", "1c", 0.5, 0, 0.5171], ["Sr", "1d", 0.5, 0.5, 0.7883], ["Pt", "1a", 0, 0, 0.7127], ["Cu", "1b", 0, 0.5, 0.5935], ["Cu", "1c", 0.5, 0, 0.1952], ["Cu", "1d", 0.5, 0.5, 0.0955]], "relaxed_in": "r²SCAN", "starting_structure": "a calculated one from the Alexandria database"}, "values": {"unscreened_plasma_energy_of_free_electrons_eV": 3.56, "least_unscreened_plasma_energy_over_polarisations_eV": 2.38, "polarisation_of_plasmon_and_onset": "along b", "lowest_plasmon_eV": 6.53, "interband_onset_eV": null, "reflectance_percent": {"450 nm": 43, "550 nm": 54, "633 nm": 55, "650 nm": 55}, "permittivity_at_633_nm": {"ε1": -5.0, "ε2": 13}, "dip_in_reflectance": {"wavelength_nm": 410, "reflectance_percent": 38}, "interband_ε2": {"0.5 eV": 37, "0.75 eV": 23, "1 eV": 18, "1.25 eV": 16, "1.5 eV": 14, "2 eV": 12, "3 eV": 5.8, "5 eV": 2.9}, "plasmonic_quality_−ε1/ε2_at_633_nm": 0.4, "colour_CIELAB": {"L*": 78, "a*": -1, "b*": 11, "C*": 11}, "sunlight_absorbed_by_an_opaque_piece_percent": 45, "daylight_through_a_10_nm_film_percent": 41, "width_of_hyperbolic_range_eV": 0.0, "absorption_of_a_small_sphere_in_water_um2_per_um3": {"400 to 700 nm": 30, "700 to 1350 nm": 8.9}, "mean_interband_ε2_from_800_to_2500_nm": 20}, "ground_state": {"method": "r²SCAN", "program": "dft", "energy_above_hull_meV_per_atom": 34, "magnetic_order": "none"}, "notes_on_the_results": {"notes": ["The free electrons' plasma energy is 3.56 eV (3.4 along a, 4.5 along b and 2.4 along c). The plasmon is given for light polarised along b, where the crystal conducts best. With the transitions between bands, the lowest plasmon lies at 6.53 eV, where that polarisation's ε₁ rises through zero and ε₂, with the free electrons' part, is 1.3. By axis, the lowest plasmons are: 6.91 eV (a zero at 2.59 eV is too damped) along a, 6.53 eV along b and 7.04 eV (a zero at 1.07 eV is too damped) along c.", "For light polarised along b, the ε₂ of the transitions between bands is already over 1 at 0.3 eV, the lowest energy that is looked at, so no onset is given. A clear window, in which it stays under 1 just above the plasmon, is looked for only where the plasmon lies under 5 eV.", "At 633 nm, by axis, ε is −2.0 + 9.1i along a, −10 + 14i along b and −2.9 + 15i along c. Depending on the polarisation, it reflects 46% along a, 66% along b and 53% along c, a contrast of 20 points.", "Between 0.5 and 5 eV, a small sphere of it in water absorbs with its most prominent peak at 4.83 eV, where its cross-section for each volume is 126 μm² per μm³ and ε is −1.9 + 1.9i for the polarisation that absorbs most. The sphere's plasmon needs ε₁ near −3.5 and a small ε₂.", "From 2.59 eV to 3.53 eV, ε₁ is negative for one polarisation and positive for another, and that is the widest of several such stretches. But to count as hyperbolic it has to be larger in size than ε₂ in both, and no such range is 0.05 eV wide. Within that stretch it comes nearest at 3.16 eV, where ε is 2.0 + 6.0i along a, −3.3 + 4.9i along b and 0.41 + 8.1i along c."]}, "run_times": {"this_property": ["r²SCAN single point with independent-particle optics (8 atoms, 288 k-points, 144-point k-mesh for the optics, 145 bands, k·p interpolation between the k-points): 2.8 min on 4 vCPUs (AMD EPYC)."]}}